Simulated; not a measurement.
{"formula": "Na4RuH6", "space_group": "R-3c", "property": "phonon spectrum", "method": {"name": "harmonic phonons by finite displacements in r²SCAN", "program": "The DFT code for the forces and phonopy 4.13 for the interpolation, with our own scripts for the force constants and sums", "known_error": "In our tests of r²SCAN on insulators without moments, the highest optical frequency at Γ, without any longitudinal shift, was typically 1.3% from the measured one (91 crystals) and the entropy at 298 K 1.2% (62), with nine in ten within about 6 and 4%, but one soft polar mode was 30% too low."}, "notes": ["The force constants are from frozen waves at 4 distinct wavevectors, on a superlattice that is at least 12 Å across.", "The LO–TO splitting is from Born charges and ε∞ found by perturbation theory with r²SCAN.", "The sums over the modes are given whether or not the crystal survives to each temperature, and leave out anharmonicity and thermal expansion.", "An instability between the calculated wavevectors could be missed, as could a weak one to a uniform strain.", "The Debye temperature is that of a Debye spectrum with the same mean frequency, and can lie far from the usual one, which rests on the sound waves.", "The dispersion's lines are in the reciprocal axes of the conventional cell, and run from Γ up to the wave that doubles the primitive cell. A point with * is interpolated, which is least sure for the lowest branches, and can make a real mode imaginary. At ζ = 0 the longitudinal modes have their shift for that direction.", "Wavevectors q are in the reciprocal axes of the conventional cell.", "The remaining notes are on the crystal's structure and ground state.", "The gap in r²SCAN is typically 20 to 30% too narrow, by our tests."], "values": {"has_imaginary_modes": false, "highest_frequency_cm-1": 1678, "optical_frequencies_at_gamma_cm-1": [80, 80, 102, 103, 103, 122, 122, 122, 122, 126, 126, 153, 154, 154, 176, 176, 176, 199, 206, 206, 211, 211, 221, 234, 234, 282, 297, 488, 505, 572, 572, 574, 574, 729, 734, 743, 743, 750, 750, 813, 813, 819, 819, 821, 821, 824, 824, 839, 841, 859, 861, 1283, 1286, 1286, 1345, 1349, 1349, 1638, 1638, 1659, 1659, 1670, 1677], "frequencies_at_zone_boundary_cm-1": {"q = (0, 1/2, 1)": [54, 70, 73, 86, 91, 98, 105, 112, 114, 118, 126, 126, 128, 132, 139, 151, 158, 175, 181, 188, 197, 203, 205, 214, 218, 226, 234, 236, 280, 296, 481, 489, 563, 569, 575, 587, 733, 736, 747, 748, 751, 754, 815, 816, 818, 819, 820, 821, 825, 827, 836, 845, 862, 864, 1301, 1307, 1361, 1386, 1440, 1448, 1616, 1626, 1639, 1648, 1670, 1671], "q = (1/2, 0, 1/2)": [62, 62, 79, 79, 94, 94, 108, 108, 118, 118, 124, 124, 132, 132, 140, 140, 158, 158, 187, 187, 193, 193, 208, 208, 222, 222, 241, 241, 298, 298, 490, 490, 570, 570, 576, 576, 733, 733, 748, 748, 750, 750, 816, 816, 817, 817, 822, 822, 823, 823, 841, 841, 861, 861, 1316, 1316, 1324, 1324, 1422, 1422, 1636, 1636, 1648, 1648, 1672, 1672], "q = (0, 0, 3/2)": [95, 95, 95, 95, 95, 95, 107, 107, 107, 107, 126, 126, 126, 126, 133, 133, 177, 177, 185, 185, 185, 185, 219, 219, 219, 219, 230, 230, 289, 289, 482, 482, 573, 573, 573, 573, 736, 736, 751, 751, 751, 751, 815, 815, 815, 815, 826, 826, 826, 826, 838, 838, 865, 865, 1400, 1400, 1400, 1400, 1402, 1402, 1625, 1625, 1625, 1625, 1669, 1669]}, "dispersion_cm-1": {"(ζ, 0, 0)": {"ζ = 0": [0, 0, 0, 80, 80, 102, 103, 104, 122, 122, 123, 126, 126, 145, 153, 154, 169, 176, 176, 180, 199, 206, 206, 211, 211, 221, 234, 272, 282, 297, 488, 505, 572, 572, 574, 574, 729, 734, 743, 743, 750, 752, 813, 813, 819, 820, 821, 821, 824, 826, 839, 841, 859, 861, 1283, 1286, 1319, 1345, 1349, 1441, 1638, 1638, 1659, 1659, 1670, 1677], "ζ = 3/4*": [61, 71, 76, 84, 95, 96, 105, 110, 113, 116, 125, 126, 134, 136, 142, 142, 163, 165, 184, 192, 195, 195, 207, 217, 219, 222, 231, 243, 282, 296, 482, 490, 564, 567, 578, 584, 733, 736, 748, 749, 750, 753, 816, 816, 816, 818, 820, 821, 826, 827, 836, 844, 862, 864, 1323, 1344, 1373, 1374, 1418, 1429, 1622, 1626, 1641, 1645, 1671, 1671], "ζ = 3/2": [54, 70, 73, 86, 91, 98, 105, 112, 114, 118, 126, 126, 128, 132, 139, 151, 158, 175, 181, 188, 197, 203, 205, 214, 218, 226, 234, 236, 280, 296, 481, 489, 563, 569, 575, 587, 733, 736, 747, 748, 751, 754, 815, 816, 818, 819, 820, 821, 825, 827, 836, 845, 862, 864, 1301, 1307, 1361, 1386, 1440, 1448, 1616, 1626, 1639, 1648, 1670, 1671]}, "(ζ, ζ, 0)": {"ζ = 0": [0, 0, 0, 80, 80, 102, 103, 104, 122, 122, 123, 126, 126, 145, 153, 154, 169, 176, 176, 180, 199, 206, 206, 211, 211, 221, 234, 272, 282, 297, 488, 505, 572, 572, 574, 574, 729, 734, 743, 743, 750, 752, 813, 813, 819, 820, 821, 821, 824, 826, 839, 841, 859, 861, 1283, 1286, 1319, 1345, 1349, 1441, 1638, 1638, 1659, 1659, 1670, 1677], "ζ = 1/3*": [43, 65, 78, 88, 91, 91, 103, 109, 113, 115, 123, 130, 130, 139, 141, 150, 157, 174, 183, 186, 187, 204, 207, 212, 217, 228, 233, 250, 282, 297, 487, 489, 566, 569, 575, 584, 733, 734, 747, 748, 751, 752, 815, 816, 816, 820, 820, 821, 825, 826, 837, 844, 861, 863, 1311, 1314, 1341, 1363, 1412, 1440, 1624, 1636, 1642, 1647, 1669, 1674], "ζ = 1/2": [54, 70, 73, 86, 91, 98, 105, 112, 114, 118, 126, 126, 128, 132, 139, 151, 158, 175, 181, 188, 197, 203, 205, 214, 218, 226, 234, 236, 280, 296, 481, 489, 563, 569, 575, 587, 733, 736, 747, 748, 751, 754, 815, 816, 818, 819, 820, 821, 825, 827, 836, 845, 862, 864, 1301, 1307, 1361, 1386, 1440, 1448, 1616, 1626, 1639, 1648, 1670, 1671]}, "(0, 0, ζ)": {"ζ = 0": [0, 0, 0, 80, 80, 102, 103, 103, 122, 123, 123, 126, 126, 153, 154, 154, 164, 176, 176, 176, 203, 206, 206, 211, 211, 221, 234, 234, 282, 326, 488, 505, 572, 572, 574, 574, 729, 734, 743, 743, 750, 750, 813, 813, 819, 819, 821, 821, 824, 824, 839, 842, 859, 861, 1286, 1286, 1345, 1349, 1349, 1418, 1638, 1638, 1659, 1659, 1670, 1677], "ζ = 3/4*": [48, 48, 91, 91, 91, 93, 103, 103, 119, 119, 124, 129, 129, 142, 144, 144, 160, 171, 171, 184, 203, 203, 211, 211, 211, 229, 229, 237, 295, 296, 480, 496, 565, 565, 580, 580, 732, 737, 746, 746, 752, 752, 816, 816, 818, 818, 820, 820, 826, 826, 836, 844, 861, 863, 1324, 1324, 1365, 1392, 1392, 1412, 1629, 1629, 1647, 1647, 1668, 1677], "ζ = 3/2": [95, 95, 95, 95, 95, 95, 107, 107, 107, 107, 126, 126, 126, 126, 133, 133, 177, 177, 185, 185, 185, 185, 219, 219, 219, 219, 230, 230, 289, 289, 482, 482, 573, 573, 573, 573, 736, 736, 751, 751, 751, 751, 815, 815, 815, 815, 826, 826, 826, 826, 838, 838, 865, 865, 1400, 1400, 1400, 1400, 1402, 1402, 1625, 1625, 1625, 1625, 1669, 1669]}}, "density_of_states": {"bin_width_cm-1": 100, "percent_of_modes": [9, 24, 13, 0, 3, 6, 0, 9, 18, 0, 0, 0, 0, 6, 3, 0, 9]}, "mean_frequency_cm-1": 614, "mean_frequency_by_element_cm-1": {"Na": 165, "Ru": 170, "H": 987}, "debye_temperature_of_the_mean_frequency_K": 1177, "widest_gap_cm-1": 418, "branch_groups": [{"branches": 28, "range_cm-1": [0, 272], "kinetic_energy_percent": {"Na": 79, "Ru": 20}}, {"branches": 2, "range_cm-1": [279, 326], "kinetic_energy_percent": {"Na": 88, "Ru": 12}}, {"branches": 2, "range_cm-1": [479, 505], "kinetic_energy_percent": {"H": 99}}, {"branches": 4, "range_cm-1": [563, 587], "kinetic_energy_percent": {"H": 99}}, {"branches": 6, "range_cm-1": [729, 754], "kinetic_energy_percent": {"H": 99}}, {"branches": 8, "range_cm-1": [813, 827], "kinetic_energy_percent": {"H": 99}}, {"branches": 2, "range_cm-1": [835, 845], "kinetic_energy_percent": {"H": 98}}, {"branches": 2, "range_cm-1": [859, 865], "kinetic_energy_percent": {"H": 99}}, {"branches": 6, "range_cm-1": [1283, 1448], "kinetic_energy_percent": {"H": 98}}, {"branches": 4, "range_cm-1": [1616, 1659], "kinetic_energy_percent": {"H": 100}}, {"branches": 2, "range_cm-1": [1667, 1678], "kinetic_energy_percent": {"H": 100}}], "zero_point_energy_meV_per_atom": 114.1, "vibrational_free_energy_meV_per_atom": {"50 K": 114, "100 K": 112, "200 K": 103, "298 K": 88, "600 K": 14, "1000 K": -131}, "vibrational_entropy_J_per_K_mol_atoms": {"50 K": 1.6, "100 K": 5.4, "200 K": 12.0, "298 K": 17.2, "600 K": 29.3, "1000 K": 40.2}, "isochoric_heat_capacity_J_per_K_mol_atoms": {"50 K": 3.5, "100 K": 7.6, "200 K": 11.5, "298 K": 14.5, "600 K": 19.9, "1000 K": 22.6}, "isochoric_specific_heat_at_298_K_J_per_g_K": 0.799, "mean_on_site_force_constant_N_per_m": {"Na": 45, "Ru": 392, "H": 67}, "rms_displacement_along_one_axis_at_298_K_Å": {"Na": 0.154, "Ru": 0.101, "H": 0.176}, "rms_displacement_along_one_axis_at_0_K_Å": {"Na": 0.074, "Ru": 0.039, "H": 0.144}, "rms_displacement_by_axis_at_298_K_Å": {"Na": {"c": 0.157, "perpendicular to c": 0.152}, "Ru": {"c": 0.101, "perpendicular to c": 0.101}, "H": {"c": 0.174, "perpendicular to c": 0.177}}}, "structure": {"cell": {"a": 9.044, "c": 11.267}, "sites": [["Na", "6a", 0, 0, 0.25], ["Na", "18e", 0.3803, 0, 0.25], ["Ru", "6b", 0, 0, 0], ["H", "36f", 0.0307, 0.1705, 0.4115]], "relaxed_in": "r²SCAN", "starting_structure": "a calculated one from the Materials Project"}, "ground_state": {"method": "r²SCAN", "program": "dft", "energy_above_hull_meV_per_atom": 0, "magnetic_order": "none"}, "notes_on_the_results": {"notes": ["The optical frequencies at Γ are without the shift of the longitudinal modes, which takes none above the highest.", "The zone's boundary is listed only where a wave doubles the cell. The softest mode there has 57% of its kinetic energy on Ru and 40% on Na. Na moves furthest."]}, "run_times": {"this_property": ["r²SCAN single point (22 atoms, 128 k-points): 14 s on 4 vCPUs (AMD EPYC).", "r²SCAN single point, 56 runs: from 12 s (22 atoms, 128 k-points) to 31 s (44 atoms, 64 k-points) on 16 vCPUs (AMD EPYC), summing to 21 min.", "r²SCAN DFPT permittivity and Born charges with their ground state (22 atoms, 54 k-points, further k-points of its own for the field's response): 13 s on 16 vCPUs (AMD EPYC).", "phonopy, phonon spectrum and thermal properties from given force constants (22 atoms): 4 s on 4 vCPUs (AMD EPYC).", "phonopy, phonon density of states from given force constants (22 atoms): 3 s on 4 vCPUs (AMD EPYC).", "phonopy, phonon dispersion from given force constants (22 atoms): 3 s on 4 vCPUs (AMD EPYC).", "Together these used 5.6 vCPU-hours."]}}